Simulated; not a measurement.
{"formula": "Li2Ta2Ir2GaAl", "space_group": "P-4m2", "property": "orbital make-up of the electronic states", "method": {"name": "r²SCAN, with Löwdin's projections of the states", "program": "our DFT code", "known_error": "In our tests on 61 crystals, our DFT code and VASP agreed within 0.05 eV on a centre and 1 point on a share nine times in ten, but another choice of orbitals often changes a share by 10 to 60% of itself, and typically moves a centre by 0.1 eV, or by 0.3 for an early metal's d and 0.7 for a metal's p."}, "notes": ["Our DFT code projects the states on free atoms' orbitals, made orthogonal by Löwdin's method, and our own script averages over energy, so counts and shares are approximate.", "A shell's centre is the mean energy of the middle 80% of its filled states, over all its element's atoms, and its marks are the means around their 10% and 90% points. Its count includes its share of the bonds, so a formally empty shell has one too.", "Energies are from the valence-band top, and states are counted down to −12 eV, or −17 for Ta 5d, Ga 4s, Ga 4p and Al 3p. A shell may have gaps between its marks, so its centre is a mean and needn't be a level. Weight in a distant band can pull a mark far out, and the centre too.", "The shares of the highest filled and the lowest empty state are means over any states that are degenerate with them. Those within 0.3 eV can differ, since a flatter band nearby can outweigh that state.", "The rest of the states lies in shells that aren't named, such as most elements' outer s, or in no orbital, as between the atoms. Most metals' empty p shells aren't projected on, so their neighbours' counts and shares take in part of that weight.", "These states are calculated without spin–orbit coupling, which would split Ir 5d and Ta 5d.", "The remaining notes are on the crystal's structure and ground state.", "In an intermetallic compound, boride, carbide or silicide of a transition metal, the gap in r²SCAN can be too wide as well as too narrow."], "values": {"filled_shells": {"Ta 5d": {"electrons_per_atom": 4.0, "centre_eV": -2.52, "lower_mark_eV": -5.4, "upper_mark_eV": -0.6}, "Ir 5d": {"electrons_per_atom": 7.9, "centre_eV": -3.47, "lower_mark_eV": -4.9, "upper_mark_eV": -1.9}, "Ga 4s": {"electrons_per_atom": 1.1, "centre_eV": -7.29, "lower_mark_eV": -8.9, "upper_mark_eV": -3.0}, "Ga 4p": {"electrons_per_atom": 2.7, "centre_eV": -3.1, "lower_mark_eV": -5.8, "upper_mark_eV": -0.7}, "Al 3p": {"electrons_per_atom": 2.6, "centre_eV": -3.0, "lower_mark_eV": -5.8, "upper_mark_eV": -0.6}}, "shares_within_0.3_eV_of_the_valence_band_top_percent": {"Ta 5d": 30, "Ir 5d": 25, "Al 3p": 20, "Ga 4p": 16, "the rest": 9}, "shares_within_0.3_eV_of_the_conduction_band_bottom_percent": {"Ta 5d": 91, "Al 3p": 2, "Ir 5d": 2, "Ga 4p": 1, "the rest": 4}, "shares_of_the_highest_filled_state_percent": {"Al 3p": 31, "Ga 4p": 29, "Ir 5d": 21, "Ta 5d": 8, "the rest": 11}, "shares_of_the_lowest_empty_state_percent": {"Ta 5d": 97, "the rest": 2}}, "structure": {"cell": {"a": 4.329, "c": 6.124}, "sites": [["Li", "2g", 0, 0.5, 0.2472], ["Ta", "1a", 0, 0, 0], ["Ta", "1c", 0.5, 0.5, 0.5], ["Ir", "2g", 0, 0.5, 0.7474], ["Ga", "1b", 0.5, 0.5, 0], ["Al", "1d", 0, 0, 0.5]], "relaxed_in": "r²SCAN", "starting_structure": "a calculated one from the Open Quantum Materials Database"}, "ground_state": {"method": "r²SCAN", "program": "our DFT code", "energy_above_hull_meV_per_atom": 0, "magnetic_order": "none"}, "run_times": {"this_property": ["Our DFT code, r²SCAN single point with density of states (8 atoms, 245 k-points, 1,521-point k-mesh for the density of states): 51 s on 4 vCPUs (Intel Xeon)."]}}